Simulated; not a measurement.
{"formula": "Sr(OH)2", "space_group": "Pnma", "property": "point defect", "of": {"defect": "Na on Sr's site"}, "method": {"name": "HSE06 supercell at one k-point, with the atoms held where r²SCAN left them after a search in PBEsol, and corrected for its size", "program": "VASP 6.6.1, with our DFT code for the band gap and the permittivities, and pydefect 0.10.1 for the correction", "known_error": "Only two deep acceptors' levels were checked, which were 0.06 and 0.13 eV deeper than measured; it binds localised holes less deeply than our study in r²SCAN, by up to 2 eV in the widest gaps."}, "notes": ["Charges from +1 to −1 were calculated, in a supercell of 80 atoms whose images lie 9.9 Å apart. There, at one mean-value k-point, away from Γ, VASP relaxed eight defect structures with PBEsol, and then, with r²SCAN, the best at each charge that the defect held. A relaxation stops, often at its first step in the second functional, once it is predicted to gain under 4 meV more in the first or 8 meV in the second, and that gain is counted. One that runs out of steps may have up to 50 meV left. The size correction (after Kumagai and Oba) uses a static permittivity of 8.8 to 9.6 by axis.", "Only the nearest neighbours are listed, so longer bonds may be left out.", "The remaining notes are on the crystal's structure and ground state.", "The gap in r²SCAN is typically 20 to 30% too narrow, by our tests."], "caution": "Some of these results are doubtful; see the notes after them.", "values": {"host_band_gap_eV": 5.92, "stable_charges": [0, -1], "further_charges_may_be_stable": true, "transition_levels": [{"charges": "0/-1", "above_valence_band_eV": 0.79, "below_conduction_band_eV": 5.13}]}, "structure": {"cell": {"a": 9.833, "b": 3.915, "c": 6.041}, "sites": [["Sr", "4c", 0.1602, 0.25, 0.102], ["O", "4c", 0.3737, 0.25, 0.8706], ["O", "4c", 0.3939, 0.25, 0.3473], ["H", "4c", 0.4093, 0.25, 0.1885], ["H", "4c", 0.4717, 0.25, 0.8718]], "relaxed_in": "r²SCAN", "starting_structure": "a calculated one from the Materials Project"}, "ground_state": {"method": "r²SCAN", "program": "our DFT code", "energy_above_hull_meV_per_atom": 0, "magnetic_order": "none"}, "notes_on_the_results": {"notes": ["VASP then ran HSE06 on two of the defect's structures and on the perfect cell, with the atoms held. Those are the states that were stable in r²SCAN or might become so, and the hybrid hasn't tested any other charge. The valence-band top is the perfect cell's highest level, moved by r²SCAN's step from its k-point to the true top, and the gap of 5.9 eV is HSE06's by our DFT code.", "As the Fermi level rises through the gap, the defect's charge goes from 0 to −1. (0/−1) lies 0.79 eV above the valence-band top and 5.13 eV below the conduction-band bottom. No positive state was found to be stable in the gap (but no starting structure put a second hole into the first one's distortion).", "Counting from the valence-band top, the study from r²SCAN's energies, in the same gap, has (0/−1) at 1.76 eV. That study's energy at a charge of 0 isn't plain r²SCAN's, whose self-interaction tends to spread a carrier. The trapped hole's energy is taken from its orbital, as calculated in the same structure without that carrier.", "At a charge of −1, it has 6 O at 2.38 to 2.89 Å and 4 H at 2.49 to 2.83 Å, where Sr had 4 H at 2.50 to 2.86 Å and 7 O at 2.52 to 2.73 Å (of which 1 O is now 3.15 Å away), and lies 0.3 Å off the site. At a charge of 0, with one unpaired electron and 86% of the atoms' spin on one O, it has 4 O at 2.28 to 2.51 Å and 3 H at 2.44 to 2.64 Å, where Sr had 4 H at 2.50 to 2.86 Å and 7 O at 2.52 to 2.73 Å (of which 3 O are now 2.81 to 3.14 Å away and 1 H is now 3.07 Å away), and lies 0.5 Å off the site, and one H atom has moved 0.9 Å towards the defect's site.", "With self-interaction taken out, the study in r²SCAN traps a hole 1.76 eV from the valence-band top, at a charge of 0. Methods can differ by half an eV or more on such a carrier, even on one structure.", "HSE06 often makes so wide a gap too narrow, by a few tenths of an eV or, in the widest, by over 2 eV, so levels may lie further from one edge or both than is given, and one just inside the true gap may be missed.", "The remaining notes are on the crystal's structure and ground state.", "An estimate puts this formula's other structure higher. It rests on a stored DFT result in ABINIT's r²SCAN, shifted by a fit to the scale of our DFT code's r²SCAN. Only the shift depends on a structure that a learned potential relaxed."]}, "run_times": {"this_property": ["Our DFT code, r²SCAN single point (20 atoms, 40 k-points): 6 s on 4 vCPUs (Intel Xeon).", "Our DFT code, HSE06 single point with band energies (20 atoms, 30 k-points, bands at 2 k-points): 36 s on 16 vCPUs (AMD EPYC).", "Our DFT code, r²SCAN single point with band energies (20 atoms, 96 k-points, bands at 4 k-points): 15 s on 4 vCPUs (Intel Xeon).", "Our DFT code, r²SCAN DFPT Γ-point phonons, permittivity and Born charges with their ground state (20 atoms, 40 k-points, further k-points of its own for the field's response): 32 s on 16 vCPUs (AMD EPYC).", "pydefect, finite-size charge corrections, 17 runs: 1 to 3 s each on 4 vCPUs (AMD EPYC), summing to 40 s.", "Its runs, timed or not, include those on the perfect crystal, and the semilocal search for the defect's structures."]}}